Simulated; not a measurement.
{"formula": "RbBa2PtO4", "space_group": "I4/mmm", "property": "refractive index and optical absorption", "method": {"name": "r²SCAN by independent particles, moved to HSE06's gap, without excitons, local fields, phonons or spin–orbit coupling", "program": "dft", "known_error": "We have no test on magnets, and in our tests on 54 other crystals with direct gaps over 1.2 eV, it missed the refractive index measured below the gap by 3% on average."}, "notes": ["Spin–orbit coupling, which is left out, may change the gap and this spectrum.", "The onsets share the error of HSE06's gap. In our one test on a magnet of a 4d or 5d metal HSE06's gap was about 2 eV wider than the measured one, and in 44 magnetic insulators of 3d metals it missed by 0.7 eV on average.", "The remaining notes are on the crystal's structure and ground state.", "The magnetic orders were compared without spin–orbit coupling, which is strong on Pt, and can change which is lowest.", "r²SCAN can choose the wrong magnetic order, or give one to a crystal that really has none."], "caution": "Some of these results are doubtful; see the notes after them.", "structure": {"cell": {"a": 6.409, "c": 7.131}, "sites": [["Rb", "2a", 0, 0, 0], ["Ba", "4d", 0, 0.5, 0.25], ["Pt", "2b", 0, 0, 0.5], ["O", "8h", 0.2826, 0.2826, 0]], "relaxed_in": "r²SCAN", "starting_structure": "a calculated one from the Alexandria database"}, "values": {"refractive_index_at_long_wavelengths": 2.17, "electronic_permittivity": 4.72, "refractive_index_at_589_nm": 2.34, "refractive_index_at_589_nm_by_polarisation": {"across c": 2.45, "along c": 2.1}, "birefringence_at_long_wavelengths": 0.199, "birefringence_at_589_nm": 0.347, "abbe_number": null, "onset_of_direct_absorption_at_1_per_μm_eV": 1.63, "onset_above_band_gap_eV": 0.11, "onset_of_direct_absorption_at_10_per_μm_eV": 1.84, "direct_absorption_at_589_nm_per_μm": 2.7, "efficiency_of_an_ideal_solar_cell_0.5_μm_thick_by_direct_absorption_percent": 20.8}, "ground_state": {"method": "r²SCAN", "program": "dft", "energy_above_hull_meV_per_atom": 41, "magnetic_order": "antiferromagnetic"}, "notes_on_the_results": {"notes": ["Every transition is moved up by 1.20 eV, which makes the least direct gap 1.63 eV, as in HSE06. The band gap in HSE06 is 1.52 eV, and without phonons nothing is absorbed between the two.", "The transition across r²SCAN's least direct gap is forbidden or nearly so: its Kane energy 2|p|²/m is under 0.01 eV. No transition at that point up to 3.0 eV higher has a mean Kane energy of 1 eV.", "Up to 9 eV, the mean ε₂, smoothed by 0.1 eV, has 6 peaks, of which the lowest in energy and the most prominent are 1.7 at 1.9 eV, 2.6 at 2.2 eV, 4.6 at 3.4 eV and 5.5 at 8.6 eV.", "Light of 589 nm lies above the direct gap, so the index there is the real part of a complex one, which we haven't tested and which can change fast with the wavelength. The mean index doesn't rise from 656 nm to 486, where it is 2.15 and 2.02, so it has no Abbe number.", "Sunlight (AM1.5G) offers 28.4 mA/cm² above the band gap of 1.52 eV, of which a film 500 nm thick on a mirror, with no reflection at its front, absorbs 18.6 by direct transitions. With only the radiative loss of a perfect absorber with that gap, a film's efficiency would be 20.8%. That is as uncertain as the absorption near the edge.", "The shift exceeds the gap that it corrects, so the strength of the absorption near the edge is uncertain. Where that absorption is strong, the index is uncertain too, even at long wavelengths. In a magnet one shift for all transitions is crude, and those within an ion's own shell, which colour many such crystals, are missing. If p, d or f levels of Pt form a band edge, spin–orbit coupling mixes them, which can brighten a weak or forbidden transition, though not one that parity forbids.", "HSE06 can hold up moments and open a false gap in a compound of a 4d or 5d metal that is really a metal, as many ruthenates and molybdates are.", "The remaining notes are on the crystal's structure and ground state.", "Without a U, the gap in r²SCAN of a compound with moments on an open d shell can be several times too narrow.", "Spin–orbit coupling takes the ground state's largest spin moment from 0.41 to 0.25 μB."]}, "run_times": {"this_property": ["HSE06 single point with band energies (16 atoms, 32 k-points, bands at 3 k-points, spin-polarised): 45 s on 16 vCPUs (Intel Xeon).", "r²SCAN single point with independent-particle optics (16 atoms, 360 k-points, 180-point k-mesh for the optics, 159 bands, k·p interpolation between the k-points, spin-polarised): 62 s on 16 vCPUs (Intel Xeon).", "r²SCAN single point with independent-particle optics (16 atoms, 360 k-points, 1 k-point for the optics, 50 empty bands, spin-polarised): 28 s on 16 vCPUs (Intel Xeon).", "Together these used 36 vCPU-minutes."]}}